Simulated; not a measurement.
{"formula": "Cu(HSeO3)2", "space_group": "P2_1/c", "property": "electronic permittivity and Born charges", "method": {"name": "HSE06 perturbation theory, with the ions held, on the structure from r²SCAN, in its magnetic order", "program": "dft", "known_error": "In our tests of HSE06 on 15 magnetic insulators, beside four in which it gave no value or didn't finish, the electronic permittivity was typically 6% from the measured one, and no crystal's mean error was much over 10%, except in two compounds of Eu, whose values were 20 and 51% too high, but no tested crystal was molecular or hydrogen-bonded or was made of layers or chains."}, "notes": ["The indices and the reflectance, at normal incidence, hold well below the gap and above the vibrations, and the polarisability is by Clausius and Mossotti's relation. A single permittivity is a mean over directions, and the single index and the reflectance follow from the mean electronic permittivity. The principal indices are listed lowest first, and the birefringence is their spread.", "Tensors have x along a and y in the plane of a and b, and a Born tensor is that of the atom at its site's listed position, with a row for each direction of the field. An element's sites are numbered in the structure's order.", "The structure's stability wasn't tested in HSE06.", "The remaining notes are on the crystal's structure and ground state.", "r²SCAN can choose the wrong magnetic order, or give one to a crystal that really has none."], "caution": "The crystal's structure or ground state is in some doubt; see the notes after the results.", "structure": {"cell": {"a": 5.855, "b": 7.327, "c": 8.584, "beta": 131.21}, "sites": [["Cu", "2a", 0, 0, 0], ["H", "4e", 0.0722, 0.0961, 0.6662], ["Se", "4e", 0.3628, 0.6669, 0.2857], ["O", "4e", 0.0809, 0.7375, 0.0375], ["O", "4e", 0.1657, 0.0167, 0.7898], ["O", "4e", 0.4205, 0.0498, 0.2433]], "relaxed_in": "r²SCAN", "starting_structure": "a calculated one from the Materials Project"}, "values": {"electronic_permittivity": 3.07, "refractive_index": 1.75, "principal_refractive_indices": [1.657, 1.776, 1.821], "birefringence": 0.164, "reflectance_below_the_gap": 0.075, "electronic_polarisability_Å3_per_formula_unit": 13.5, "electronic_permittivity_tensor": [[3.07, 0, 0.28], [0, 3.16, 0], [0.28, 0, 2.99]], "born_charges_e": [{"site": "Cu", "mean": 2.2, "tensor": [[2.26, -0.05, 0.69], [-0.08, 2.5, 0.14], [0.44, -0.5, 1.84]]}, {"site": "H", "mean": 0.67, "tensor": [[0.23, -0.05, 0.24], [0.15, 0.71, -0.63], [-0.03, -0.65, 1.07]]}, {"site": "Se", "mean": 2.77, "tensor": [[3.03, 0.22, 0.21], [0, 2.82, -0.93], [0.57, -0.81, 2.47]]}, {"site": "O1", "mean": -1.62, "tensor": [[-0.89, 0.13, -0.43], [0.24, -1.77, 0.8], [-0.16, 0.25, -2.21]]}, {"site": "O2", "mean": -1.42, "tensor": [[-1.37, 0.85, -0.18], [0.4, -1.61, 0.31], [0.15, 0.08, -1.27]]}, {"site": "O3", "mean": -1.5, "tensor": [[-2.13, -0.91, -0.18], [-0.58, -1.4, -0.08], [-0.75, -0.32, -0.98]]}]}, "ground_state": {"method": "r²SCAN", "program": "dft", "energy_above_hull_meV_per_atom": 0, "magnetic_order": "antiferromagnetic"}, "notes_on_the_results": {"notes": ["Light that passes straight through the layers has indices of 1.776 and 1.819, which differ by 0.042.", "The remaining notes are on the crystal's structure and ground state.", "Without a U, the gap in r²SCAN of a compound with moments on an open d shell can be several times too narrow."]}, "run_times": {"this_property": ["HSE06 single point (44 atoms, 8 k-points, spin-polarised): 79 s on 16 vCPUs (Intel Xeon).", "HSE06 DFPT permittivity and Born charges with their ground state (44 atoms, 8 k-points, further k-points of its own for the field's response, spin-polarised): 14 min on 32 vCPUs (Intel Xeon).", "Together these used 7.6 vCPU-hours."]}}